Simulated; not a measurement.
{"material": "amorphous Ge₂₆Te₆₇Se₇", "nominal_atomic_percent": {"Ge": 26.0, "Se": 7.0, "Te": 67.0}, "how_its_cells_were_made": "A learned potential (a NEP) cooled 6 melts of about 100 atoms (starting temperature 1200 K) at 0.7 K/ps, under 0.3 GPa, and another, PET-MAD, annealed them. VASP, in r²SCAN+rVV10 without spin, then relaxed each glass's atoms and volume at 0 K. The melts were cooled under a load, which was chosen to bring six trial glasses near their measured densities. So fast a quench leaves more disorder than a real glass has, and the composition may really crystallise or unmix.", "cell": "Number 6 of 6. One cell's values scatter about the glass's.", "atoms_in_the_cell": {"Ge": 26, "Se": 7, "Te": 67}, "structure": {"method": "A learned potential's quench, last relaxed in r²SCAN+rVV10 by our DFT code.", "cubic_cell_side_angstrom": 15.009, "positions_angstrom": {"Ge": [[10.81, 3.06, 9.14], [3.37, 12.68, 14.6], [10.99, 14.25, 14.09], [11.31, 12.52, 6.8], [11.01, 7.17, 2.76], [8.86, 10.01, 4.39], [11.82, 10.4, 0.14], [2.75, 1.11, 8.64], [14.48, 2.6, 8.5], [12.57, 0.23, 2.4], [13.64, 11.96, 11.59], [14.78, 8.43, 6.71], [6.12, 2.85, 8.99], [7.36, 5.18, 2.0], [0.93, 10.08, 13.99], [8.7, 1.24, 1.82], [4.81, 0.23, 11.47], [11.63, 9.13, 8.33], [0.21, 14.31, 4.07], [5.21, 3.87, 12.51], [7.77, 4.12, 7.59], [5.42, 8.93, 11.32], [7.41, 6.44, 4.25], [12.78, 9.47, 11.78], [4.44, 1.01, 0.88], [2.71, 2.93, 10.3]], "Se": [[9.38, 4.97, 9.16], [12.43, 8.09, 6.34], [3.22, 2.14, 12.5], [2.48, 11.42, 12.75], [9.56, 7.7, 4.83], [4.37, 4.43, 9.44], [13.59, 13.1, 2.8]], "Te": [[9.43, 3.6, 2.59], [6.48, 6.22, 6.75], [5.5, 14.08, 13.9], [0.68, 9.59, 8.87], [12.41, 14.8, 6.32], [6.35, 0.88, 2.9], [12.55, 3.91, 7.41], [1.58, 14.24, 0.59], [8.75, 0.68, 14.25], [13.96, 11.81, 14.37], [9.27, 1.07, 8.28], [0.08, 13.53, 6.53], [0.48, 9.85, 4.64], [8.13, 9.89, 1.82], [14.83, 8.07, 12.73], [7.21, 6.12, 13.14], [6.72, 13.16, 4.63], [12.83, 0.9, 14.9], [0.69, 5.98, 6.53], [9.09, 9.72, 7.98], [7.34, 7.29, 10.62], [10.2, 15.01, 3.55], [1.35, 2.19, 6.75], [7.02, 2.11, 11.35], [12.18, 7.45, 10.2], [14.34, 1.74, 3.57], [6.32, 12.76, 10.15], [2.04, 13.93, 9.93], [12.41, 5.03, 3.4], [11.73, 2.51, 11.54], [2.92, 7.91, 8.92], [8.91, 2.47, 5.87], [3.39, 7.39, 11.87], [0.49, 4.24, 10.26], [13.4, 0.42, 9.58], [2.98, 12.86, 6.27], [11.28, 13.28, 11.68], [11.06, 11.39, 4.46], [6.63, 10.57, 5.66], [3.05, 10.17, 5.44], [0.0, 5.94, 3.79], [12.99, 11.34, 8.52], [2.6, 13.7, 3.3], [14.44, 4.18, 14.4], [4.31, 11.01, 1.44], [12.87, 8.89, 2.0], [6.0, 3.11, 0.01], [6.88, 12.55, 1.93], [5.58, 8.01, 3.07], [4.67, 10.4, 9.3], [1.87, 9.35, 1.25], [8.12, 11.48, 11.84], [6.25, 10.21, 13.42], [10.65, 9.07, 13.27], [10.39, 12.45, 0.87], [9.14, 12.48, 8.25], [2.77, 2.89, 2.7], [4.93, 7.21, 14.42], [0.3, 0.25, 11.62], [5.14, 0.77, 7.71], [9.16, 6.95, 0.92], [12.33, 5.94, 13.99], [3.4, 4.67, 0.57], [4.43, 4.16, 4.56], [0.87, 6.26, 0.5], [3.45, 6.74, 4.42], [10.33, 4.13, 13.35]]}}, "density": {"method": "The volume that VASP's r²SCAN+rVV10 gave after the learned potential's quench.", "known_error": "It was about 4% under the measured density in 32 chalcogenide glasses and films.", "g_per_cm3": 5.4}, "thermal_conductivity": {"method": "Calculated by the harmonic theory of Allen and Feldman, in r²SCAN+rVV10 without spin, by our plane-wave PAW DFT code. That relaxed the cell's atoms again at its volume, to 0.003 eV/Å, and found its force constants by perturbation theory, at 300 eV and Γ. They were interpolated to 4×4×4 wavevectors. The long-ranged forces of the Born charges are left out in this cell, where the filled and empty levels at that k-point, which may be a defect's, lie within 0.5 eV, and the levels there are smeared by 0.05 eV. A mode's diffusivity sums its couplings to the others by the heat flux, and we gave that sum's delta function a Gaussian's standard deviation of 0.29 meV, which is four spacings of the lower half of the modes. The modes have Bose–Einstein statistics, and the structure is frozen at every temperature. Anharmonicity, the long free paths of sound waves, any electrons' heat and a film's interfaces are left out.", "known_error": "It usually reads low, and it failed its check on changes. For about 35 chalcogenide glasses and films at room temperature, it gave a median of about 0.75 of the measured value, and 0.6 to 1.15 for eight in ten. Most bulk selenides read about 0.7, as did Ge₂Sb₂Te₅, the best-measured film, while one laboratory's films and two Te-rich glasses mostly read high. It followed the changes among bulk Ge–Ga–Se glasses, but among like tellurides it did worse than assuming none. Other temperatures are unchecked, and many such glasses soften or crystallise below 600 K.", "at_300_k_w_per_m_k": 0.123, "along_x_y_and_z_at_300_k_w_per_m_k": [0.145, 0.111, 0.112], "by_temperature_w_per_m_k": {"100 K": 0.116, "150 K": 0.12, "200 K": 0.121, "250 K": 0.122, "300 K": 0.123, "400 K": 0.123, "500 K": 0.123, "600 K": 0.123}}, "run_times": ["r²SCAN+rVV10 relaxation, perturbation theory and Allen–Feldman sums in our DFT code (100 atoms): 2,689 s on 16 vCPUs (AMD EPYC)."]}